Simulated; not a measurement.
{"formula": "BaMnO2I", "space_group": "Cmcm", "property": "magnetocrystalline anisotropy and orbital moments", "method": {"name": "r²SCAN with spin–orbit coupling, in the projected form, by second variation", "program": "dft", "known_error": "Our tests hardly cover such a crystal, and so don't give its error. r²SCAN has no unique form for spins that can tilt. On 60 random magnets with small cells, in the DFT code but with older PAW data and coarser k-meshes, the spin–orbit part in its multicollinear form, which we trust less, differed from the projected form's by a median of 21%, and had the other sign for 6. In the projected form, second variation came within 10% of self-consistent runs for 56 of the 58 of those that had both."}, "notes": ["These values belong to the calculated collinear order, which may well not be the real one, and another order would have others.", "Spin–orbit coupling is added to the collinear state by second variation. In r²SCAN the spin moments within atomic spheres are Mn ±3.15 μB. This calculation leaves out the U, so its moments and gap differ from the ground state's. Without spin–orbit coupling, and on a rough k-mesh, the gap is about 3.0 eV.", "None of the insulators with first-row d³ or high-spin d⁵ ions that we set against measurement had a measured anisotropy over 0.3 meV per magnetic atom. Where the calculated one was larger, PBE and r²SCAN have differed by as much as a factor of two or three.", "The anisotropy is for 0 K, and includes the dipolar energy. We haven't tested the orbital moments against measurements.", "The remaining notes are on the crystal's structure and ground state.", "In our tests on oxides, the gap in r²SCAN with a U missed measured ones by 0.5 eV on average, and was about as often too wide as too narrow.", "With spin–orbit coupling a gap in r²SCAN+U+rVV10 is usually too narrow, so it needn't be nearer the real one than the gap without.", "r²SCAN+U+rVV10 can choose the wrong magnetic order, or give one to a crystal that really has none."], "caution": "Some of these results are doubtful; see the notes after them.", "structure": {"cell": {"a": 6.122, "b": 13.893, "c": 5.559}, "sites": [["Ba", "4c", 0, 0.107, 0.25], ["Mn", "4c", 0, 0.4949, 0.25], ["O", "8e", 0.2895, 0, 0], ["I", "4c", 0, 0.7361, 0.25]], "relaxed_in": "r²SCAN+U+rVV10 (U = 1.7 eV on Mn)", "starting_structure": "a calculated one from the Alexandria database"}, "values": {"anisotropy_constant_MJ_per_m3": 0.82, "anisotropy_energy_meV_per_magnetic_atom": 0.6, "easy_axis": "b", "direction_is_clear_of_the_known_error": null, "orbital_moments_μB": {"spins along b": {"Mn": -0.017, "I": 0.0}, "spins along c": {"Mn": 0.0, "I": 0.005}}}, "ground_state": {"method": "r²SCAN+U+rVV10", "program": "dft", "energy_above_hull_meV_per_atom": 1, "magnetic_order": "antiferromagnetic"}, "notes_on_the_results": {"notes": ["In the calculated order, spins are opposed in all of the Mn–Mn pairs at 2.78 Å. The real crystal's pattern can be another.", "These values may be far off, even in sign, since it is an insulator whose Mn has 4 of one spin's d orbitals, and none of the other's, over 80% full.", "The easiest direction comes out as b. Spins along c cost 0.60 meV per magnetic atom more, and along a, the hardest, 0.61. The barrier between the first two is K = 0.82 MJ/m³.", "In meV per magnetic atom, the energy along c less that along b is made of +0.52 from spin–orbit coupling in second variation and +0.08 from the dipolar fields between the atoms (without a sample's shape). Half the change in each element's spin–orbit energy is Ba +0.00, Mn +0.55, O +0.00, I −0.02. That splits what two elements cause together equally between them, and would add up to the first part if second order were exact.", "Orbital moments are means over a site's atoms, projected on orthogonalised (Löwdin) atomic orbitals, in second variation, and positive where parallel to the atom's spin.", "The dipolar part is summed over the spin density of the run without spin–orbit coupling. It leaves out each atom's field on itself, taking an atom to be all the points that lie nearest to it. With touching spheres as the atoms, it would be +0.13 meV per magnetic atom, in place of +0.08.", "In its projected form, r²SCAN sees the spin density only along the direction that is being tested, so a tilt of the spins away from that direction has no exchange field.", "The finest k-mesh has 384 points, with a smearing of 0.05 eV. The directions are compared by their free energies at that smearing. The PAW data and the cutoff, of 594 eV, are the defaults of the DFT code."]}, "run_times": {"this_property": ["r²SCAN single point (10 atoms, 48 k-points, spin-polarised): 19 s on 4 vCPUs (Intel Xeon).", "NumPy and SciPy, dipolar sum over the spin density: 7 s on 4 vCPUs (Intel Xeon).", "r²SCAN single point with force-theorem magnetic anisotropy, continued from the converged state, 2 runs (10 atoms, 48 k-points, spin-polarised): 58 s and 2.4 min (384-point k-mesh for the non-self-consistent bands) on 4 vCPUs (Intel Xeon).", "Together these used 15 vCPU-minutes."]}}